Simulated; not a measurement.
{"formula": "NaPtIO6", "space_group": "P-31c", "property": "spin–orbit splittings at the band edges", "method": {"name": "r²SCAN with spin–orbit coupling", "program": "dft", "known_error": "In our tests on 11 semiconductors with no atom heavier than tellurium, r²SCAN's split-off energies were typically 5% under the measured ones (in Carrier and Wei, arXiv:cond-mat/0403409), while its gaps are usually too narrow, and its spin splittings have had only one test against measurement (Sakano et al., arXiv:1205.3005)."}, "notes": ["The bands, and so the gap, were made self-consistent with spin–orbit coupling, with no atom moved.", "The crystal has an inversion, which with time reversal keeps every level twofold, so no band's spins are split.", "Coordinates of k are in the reciprocal axes of the conventional cell.", "The remaining notes are on the crystal's structure and ground state.", "In our tests on compounds of Rh, Ir, Pd, Pt or Au with oxygen or a halogen, the gap in r²SCAN was typically 30 to 50% narrower than HSE06's, which may itself be too wide."], "values": {"r²SCAN_gap_without_the_coupling_eV": 2.6, "r²SCAN_gap_with_the_coupling_eV": 2.51, "valence_top_at": "near k = (0.56, −0.28, 0.39)", "conduction_bottom_at": "near k = (0.33, 0.33, 0.17)", "valence_spin_splitting_meV": 0, "valence_spin_splitting_coefficient_α_eV_Å": 0, "conduction_spin_splitting_meV": 0, "conduction_spin_splitting_coefficient_α_eV_Å": 0}, "structure": {"cell": {"a": 5.169, "c": 10.176}, "sites": [["Na", "2b", 0, 0, 0], ["Pt", "2c", "1/3", "2/3", 0.25], ["I", "2d", "2/3", "1/3", 0.25], ["O", "12i", 0.0144, 0.3718, 0.6459]], "relaxed_in": "r²SCAN", "starting_structure": "a calculated one from the Alexandria database"}, "ground_state": {"method": "r²SCAN", "program": "dft", "energy_above_hull_meV_per_atom": 0, "magnetic_order": "none"}, "notes_on_the_results": {"notes": ["Without the coupling, neither edge is a threefold level that lies clear of the other bands, so no split-off energy is given."]}, "run_times": {"this_property": ["r²SCAN+SOC single point with band energies (18 atoms, 48 k-points, with a search for the band edges over many further k-points): 23 s on 16 vCPUs (Intel Xeon)."]}}